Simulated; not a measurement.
{"formula": "Ba2SnO2Se2", "space_group": "I4/mmm", "property": "large polarons", "method": {"name": "r²SCAN, by Fröhlich's model and Feynman's solution of it, from the band masses, the Born charges and the vibrations at Γ", "program": "dft", "known_error": "In our tests on six simple semiconductors and halides, the electrons' coupling lay within 20% of the value that follows from measurements in five (listed by Devreese, arXiv:cond-mat/0004497) and was half of it in CuCl (whose measured phonon we took from memory), and holes, edges of d or f bands and compounds of Pb, Bi or Po weren't tested."}, "notes": ["Spin–orbit coupling is left out. Where an edge is made of the levels of Sn or Se, other than s levels, it can change that carrier's mass severalfold, and the other values change with the mass.", "Masses are in electron masses, at the polar phonons' energy from each band edge, and α is the Fröhlich coupling. The model leaves out short-range forces, which can trap a carrier whatever its α.", "The remaining notes are on the crystal's structure and ground state.", "With spin–orbit coupling a gap in r²SCAN is usually too narrow, so it needn't be nearer the real one than the gap without."], "caution": "Some of these results are doubtful; see the notes after them.", "values": {"electron_frohlich_coupling": 1.08, "electron_polaron_binding_meV": 41, "electron_polaron_mass_m_e": 0.25, "hole_frohlich_coupling": 2.12, "hole_polaron_binding_meV": 79, "hole_polaron_mass_m_e": 1.3, "mean_longitudinal_polar_phonon_meV": 37}, "structure": {"cell": {"a": 4.44, "c": 16.037}, "sites": [["Ba", "4e", 0, 0, 0.3802], ["Sn", "2a", 0, 0, 0], ["O", "4c", 0, 0.5, 0], ["Se", "4e", 0, 0, 0.164]], "relaxed_in": "r²SCAN", "starting_structure": "a calculated one from the Alexandria database"}, "ground_state": {"method": "r²SCAN", "program": "dft", "energy_above_hull_meV_per_atom": 88, "magnetic_order": "none"}, "notes_on_the_results": {"notes": ["ε∞ is 5.98 and ε₀ is 20.3, and 1/ε∞ − 1/ε₀, as a mean over directions, is 0.118. The longitudinal polar modes that screen most lie between 20 and 50 meV.", "Electrons, at Γ: the conductivity mass is 0.20, and α uses ⟨√m⟩² = 0.22. Summed over the polar modes, α is 1.08, and with a mean phonon of 38 meV the length √(ħ/2mω) is 21.5 Å. The polaron is bound by 41.5 meV, and its mass is 0.25.", "Holes, at Γ: the conductivity mass is 0.75, and α uses ⟨√m⟩² = 0.89, over 2 bands. Summed over the polar modes, α is 2.12, and with a mean phonon of 36 meV the length √(ħ/2mω) is 10.8 Å. The polaron is bound by 79.4 meV, and its mass is 1.3. With the band's anisotropy, the coupling is taken to add to the polaron's mass as α = 2.72 would in a round band. The bands' mixing, which is left out, would make the polaron heavier. By direction and band, the masses run from about 0.21 to 4.1 or more, so one mass stands for them only roughly.", "With so narrow a calculated gap, ε∞ and a light band's mass can be far off, and the polarons' values with them.", "The remaining notes are on the crystal's structure and ground state.", "In r²SCAN, a gap as narrow as this crystal's is often half the real one, or less."]}, "run_times": {"this_property": ["r²SCAN DFPT Γ-point phonons, permittivity and Born charges with their ground state (7 atoms, 243 k-points, further k-points of its own for the field's response): 72 s on 16 vCPUs (Intel Xeon).", "r²SCAN single point with band energies (7 atoms, 147 k-points, bands at 49 k-points): 16 s on 4 vCPUs (Intel Xeon).", "Together these used 20 vCPU-minutes."]}}